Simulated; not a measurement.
{"formula": "CsBi5S8", "space_group": "C2/m", "property": "band gap under pressure", "method": {"name": "r²SCAN+rVV10, from cells of slightly less and more volume with the shape and atoms relaxed, at 0 K", "program": "dft", "known_error": "In our tests of r²SCAN on nine mostly stiff crystals without moments, the gap's dE/d ln V was on average 1.0 eV from the measured one and its dE/dP 7 meV per GPa, though a soft crystal's error per GPa can be many times that."}, "notes": ["The slopes leave out spin–orbit coupling, which can change them.", "The remaining notes are on the crystal's structure and ground state.", "Without spin–orbit coupling, the gap in r²SCAN+rVV10 of a compound of Pb, Bi or Po can be far wider than the real one, as it is in PbTe and Bi₂Te₃.", "With spin–orbit coupling a gap in r²SCAN+rVV10 is usually too narrow, so it needn't be nearer the real one than the gap without."], "values": {"gap_slope_with_pressure_meV_per_GPa": 39.8, "gap_slope_with_log_volume_eV": -1.3, "least_direct_gap_slope_with_log_volume_eV": 1.55, "hydrostatic_bulk_modulus_GPa": 32.8}, "structure": {"cell": {"a": 20.573, "b": 4.043, "c": 9.906, "beta": 103.3}, "sites": [["Cs", "2a", 0, 0, 0], ["Bi", "2d", 0, 0.5, 0.5], ["Bi", "4i", 0.1563, 0, 0.4543], ["Bi", "4i", 0.2022, 0, 0.8431], ["S", "4i", 0.0751, 0, 0.657], ["S", "4i", 0.2698, 0, 0.3484], ["S", "4i", 0.3338, 0, 0.0015], ["S", "4i", 0.417, 0, 0.6932]], "relaxed_in": "r²SCAN+rVV10", "starting_structure": "a calculated one from the Alexandria database"}, "ground_state": {"method": "r²SCAN+rVV10", "program": "dft", "energy_above_hull_meV_per_atom": 27, "band_gap_eV": 1.27, "band_gap_with_spin_orbit_eV": 0.82, "magnetic_order": "none"}, "notes_on_the_results": {"notes": ["With 2% less and more volume (steps of 0.02 in ln V), and the shape and atoms relaxed, the pressure changes by +0.70 and −0.62 GPa, which is a bulk modulus of 32.8 GPa. Each 1% of volume changes a by 0.33%, b by 0.18% and c by 0.58%, and the angles too.", "The r²SCAN+rVV10 gap changes by +27 meV when squeezed and by −26 meV when stretched, so dE/d ln V is −1.30 eV and dE/dP is 39.8 meV per GPa.", "The least direct gap changes by −33 meV when squeezed and by +29 meV when stretched, so its dE/d ln V is 1.55 eV and its dE/dP is −47.2 meV per GPa."]}, "run_times": {"this_property": ["r²SCAN+rVV10 relaxation in a fixed cell, 7 runs (14 atoms, 108 k-points): from 9 s (3 steps) to 16 s (7 steps) on 16 vCPUs (AMD EPYC), summing to 86 s.", "r²SCAN+rVV10 single point with band energies, 3 runs (14 atoms, 24 k-points, bands at 38 k-points): 5 to 6 s each on 16 vCPUs (AMD EPYC), summing to 16 s.", "Together these used 27 vCPU-minutes."]}}